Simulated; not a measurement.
{"formula": "Zr2N", "space_group": "P-3m1", "property": "band gap", "method": {"name": "HSE06, without phonons or spin–orbit coupling", "program": "dft", "known_error": "In our tests HSE06 left no gap in two magnets that are measured to have one of about 1 eV or more."}, "notes": ["The calculation keeps the crystal's symmetry, so it could miss a gap that needs orbitals or charges to order, or atoms to pair."], "caution": "The crystal's structure or ground state is in some doubt; see the notes after the results.", "values": {"band_gap_eV": 0.0}, "structure": {"cell": {"a": 3.28, "c": 5.266}, "sites": [["Zr", "2d", "1/3", "2/3", 0.2412], ["N", "1a", 0, 0, 0]], "relaxed_in": "r²SCAN", "starting_structure": "a calculated one from the Alexandria database"}, "ground_state": {"method": "r²SCAN", "program": "dft", "energy_above_hull_meV_per_atom": 38, "band_gap_eV": 0.0, "magnetic_order": "ferromagnetic", "kind_of_order_is_decided_in_this_method": false}, "notes_on_the_results": {"notes": ["Neither spin has a gap at the Fermi level in HSE06.", "The remaining notes are on the crystal's structure and ground state.", "The crystal lies 38 meV per atom above another structure of this formula, one from the Materials Project in space group P4_2/mnm.", "The magnetic order is undecided, since a rougher run with opposed spins, which are slight within the atomic spheres, ended near or below parallel spins and wasn't followed up. DFT often gives a metal weak moments that the real one lacks, so this one's may not be real."]}, "run_times": {"this_property": ["HSE06 single point with band energies (3 atoms, 320 k-points, bands at 7 k-points, spin-polarised): 16 s on 16 vCPUs (AMD EPYC)."]}}